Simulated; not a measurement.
{"formula": "BiGa2S4", "space_group": "P4/nnc", "property": "point defect", "of": {"defect": "Cl on S's site"}, "method": {"name": "r²SCAN supercell at one k-point, searched from several starting structures in PBEsol, corrected for its size, and set against HSE06's band edges", "program": "VASP 6.6.1, with our DFT code for the band edges and the permittivity, and pydefect 0.10.1 for the correction"}, "notes": ["Charges from +1 to −3 were calculated, in a supercell of 56 atoms whose images lie 10.7 Å apart. There, at one mean-value k-point, away from Γ, VASP relaxed 15 defect structures with PBEsol, and then, with r²SCAN, the best at each charge that the defect held. A relaxation stops, often at its first step in the second functional, once it is predicted to gain under 4 meV more in the first or 8 meV in the second, and that gain is counted. One that runs out of steps may have up to 50 meV left. The size correction (after Kumagai and Oba) uses a static permittivity of 9.1 to 17.3 by axis.", "Only the nearest neighbours are listed, so longer bonds may be left out. In such a compound of Bi, HSE06's gap may be too wide as well as too narrow, and the levels' depths err with it. The edges' error also passes into the formation energies of charged states, and of those with a shallow or localised carrier.", "The remaining notes are on the crystal's structure and ground state.", "Without spin–orbit coupling, the gap in r²SCAN of a compound of Pb, Bi or Po can be far wider than the real one, as it is in PbTe and Bi₂Te₃.", "With spin–orbit coupling a gap in r²SCAN is usually too narrow, so it needn't be nearer the real one than the gap without."], "caution": "Some of these results are doubtful; see the notes after them.", "values": {"host_band_gap_eV": 3.3, "stable_charges": [1, -1], "further_charges_may_be_stable": true, "transition_levels": [{"charges": "+1/-1", "above_valence_band_eV": 2.25, "below_conduction_band_eV": 1.05}], "formation_energy_with_fermi_level_at_valence_band_top_eV": {"+1": -1.02, "-1": 3.48}, "formation_energy_with_fermi_level_in_mid_gap_eV": 0.63, "growth_for_these_energies": {"favours_the_defect": "most", "chemical_potentials_from_elements_at_0_K_eV": {"Cl": -1.54, "S": -0.85}, "in_equilibrium_with": ["elemental Bi", "solid GaSCl (structure by analogy)"]}}, "structure": {"origin_choice": 2, "cell": {"a": 7.594, "c": 12.113}, "sites": [["Bi", "4e", 0.25, 0.25, 0.1201], ["Ga", "4c", 0.25, 0.75, 0.75], ["Ga", "4d", 0.25, 0.75, 0], ["S", "16k", 0.0891, 0.5903, 0.6252]], "relaxed_in": "r²SCAN", "starting_structure": "a calculated one from the Materials Project"}, "ground_state": {"method": "r²SCAN", "program": "our DFT code", "energy_above_hull_meV_per_atom": 0, "magnetic_order": "none"}, "notes_on_the_results": {"notes": ["Aligned by the mean electrostatic potential, HSE06's valence-band top lies 0.26 eV below r²SCAN's, and its conduction-band bottom 0.16 eV above r²SCAN's, whose gap is 2.88 eV with the supercell's settings. These values leave out spin–orbit coupling, which narrows the ground state's gap by 0.84 eV. Unless it is said below, a deep level stays put while those edges move, so its depth changes by that edge's shift.", "The level (+1/−1) takes more than one electron at once (negative U), and there the charge 0 lies 0.10 eV higher with its electron self-trapped (and its self-interaction taken out).", "At a charge of +1, it has 2 Ga at 2.39 Å, where S had 2 Ga at 2.29 Å. At a charge of −1, it has 1 Ga at 2.25 Å, where S had 2 Ga at 2.29 Å (of which 1 Ga is now 2.89 Å away), and lies 1.3 Å off the site, and one Ga atom has moved 0.7 Å towards the defect's site. At a charge of −3, it has 2 Bi at 2.75 to 3.24 Å, 1 S at 3.12 Å and 2 Ga at 3.19 to 3.34 Å, where S had 2 Ga at 2.29 Å and 1 Bi at 2.85 Å, and lies 1.5 Å off the site, and one Bi atom has moved 1.4 Å towards the defect's site.", "The following capture's numbers are only for information, and aren't settled, since one of its two states is never stable. At a charge of 0 the defect can capture a hole from the valence-band top, which frees 2.36 eV. The atoms then move, by 5.0 amu^½ Å in mass-weighted distance, and give 0.90 eV to phonons, so the emission peaks at 1.46 eV. Of that relaxation, 0.16 eV is the correction for the cell's size, mostly for the ions' polarisation beyond it. The motion and its forces are only those within the cell. By the forces that set off that motion, the phonons' mean energy is 21 meV, and so the Huang–Rhys factor is 42. That makes the band 0.32 eV wide at half its height in the cold, and 0.52 eV at 300 K. The two states' parabolas cross 0.59 eV up, which is the classical barrier to capture without light. Any error in HSE06's gap passes into these energies. This capture is at the level (+1/0), 2.36 eV above the valence-band top and 0.94 eV below the conduction-band bottom. That isn't among the levels above, since the state at a charge of 0 misses being stable by 0.10 eV where it comes nearest. In that state the electron traps itself. 65% of its orbital is on one Bi, with 16% on one S nearby. The Bi's 3 bonds to S, of 2.66 to 2.85 Å, change by between −0.01 and +0.51 Å, and its bond to Bi, of 3.16 Å, shortens by 0.09 Å. The Bi moves 0.23 Å relative to those neighbours.", "At a charge of −3, but for the move of the conduction-band bottom to HSE06's, electrons are bound hardly more deeply than in the perfect crystal, if at all, and may lie on the host. So that charge isn't counted. Whether a charge more negative than −1 is stable isn't known, since that turns on an energy that this method can't give.", "These numbers aren't settled, and are only for information. With the Fermi level at the valence-band top, the formation energy came out at 6.39 eV at a charge of −2 and 9.00 eV at −3. Counted from the valence-band top, the runs put the level (−1/−3) at 2.76 eV.", "With the Fermi level at the valence-band top, the formation energy is 1.33 eV at a charge of 0. By these runs that charge is never stable.", "Cl₂ is taken as no richer than at 1000 K and 1 bar, and all else is at 0 K. With the Fermi level less than 1.02 eV above the valence-band top its energy is below zero, so it would form until it had pushed the Fermi level back."], "on_the_method": {"known_error": "Twenty donors' levels were 0.15 eV from measured ones on average, but the seven deeper than 0.1 eV were 0.4 off and the worst 1.4; formation energies were 0.5 eV off for Schottky and Frenkel pairs, nearly all in halides, and a like calculation of neutral oxygen vacancies was 0.8 eV off."}}, "run_times": {"this_property": ["Our DFT code, r²SCAN single point (28 atoms, 18 k-points): 13 s on 4 vCPUs (Intel Xeon 6975P-C).", "Our DFT code, HSE06 single point with band energies (28 atoms, 18 k-points, bands at 4 k-points): 2.9 min on 32 vCPUs (AMD EPYC).", "Our DFT code, r²SCAN single point with band energies (28 atoms, 32 k-points, bands at 4 k-points): 20 s on 4 vCPUs (Intel Xeon 6975P-C).", "Our DFT code, r²SCAN DFPT Γ-point phonons, permittivity and Born charges with their ground state (28 atoms, 18 k-points, further k-points of its own for the field's response): 98 s on 16 vCPUs (AMD EPYC).", "pydefect, finite-size charge corrections, 35 runs: 2 to 5 s each on 4 vCPUs, summing to 1.8 min.", "Its runs, timed or not, include those on the perfect crystal, and any on an element, but not those behind its hull of competing phases."]}}